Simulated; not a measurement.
{"formula": "GaTaVO6", "space_group": "P4_2nm", "property": "band gap", "method": {"name": "HSE06, without phonons or spin–orbit coupling, but for the values that name the coupling", "program": "dft", "known_error": "In our tests on seven magnetic oxides of Ti or V, HSE06's gap was 0.9 to 2.2 eV wider than the measured one."}, "notes": ["Excitations within a partly filled d shell can absorb light far below this gap.", "That is with the moments along c, and is only an estimate, since a magnet's band edges may be other states in the two methods.", "The remaining notes are on the crystal's structure and ground state.", "r²SCAN+U can choose the wrong magnetic order, or give one to a crystal that really has none.", "A U can give moments to a compound with one d electron that really has none, as it does the metal SrVO₃, and VO₂, whose ions really pair."], "structure": {"cell": {"a": 4.572, "c": 9.018}, "sites": [["Ga", "2a", 0, 0, 0], ["Ta", "2a", 0, 0, 0.3376], ["V", "2a", 0, 0, 0.6691], ["O", "4c", 0.1942, 0.1942, 0.8315], ["O", "4c", 0.1977, 0.1977, 0.5008], ["O", "4c", 0.2057, 0.2057, 0.1681]], "relaxed_in": "r²SCAN+U (U = 1 eV on V)", "starting_structure": "a calculated one from the Alexandria database"}, "values": {"band_gap_eV": 3.19, "gap_type": "direct", "valence_top_at": "R", "conduction_bottom_at": "R", "least_direct_gap_eV": 3.19, "band_gap_with_spin_orbit_eV": 3.17, "sizes_of_the_largest_moments_within_atomic_spheres_μB": {"V": 0.81}}, "ground_state": {"method": "r²SCAN+U", "program": "dft", "energy_above_hull_meV_per_atom": 23, "band_gap_eV": 1.57, "band_gap_with_spin_orbit_eV": 1.55, "magnetic_order": "antiferromagnetic"}, "notes_on_the_results": {"notes": ["The gap with spin–orbit coupling is HSE06's, less the 0.02 eV that the coupling takes from the gap in r²SCAN+U on this structure."]}, "run_times": {"this_property": ["HSE06 single point with band energies (18 atoms, 75 k-points, bands at 6 k-points, spin-polarised): 75 s on 16 vCPUs (AMD EPYC)."]}}